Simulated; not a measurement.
{"formula": "YTi2Ga4", "space_group": "I4/mmm", "property": "vacancy", "of": {"defect": "Ti vacancy", "charge": 0}, "method": {"name": "r²SCAN supercell, relaxed in a fixed cell", "program": "dft", "known_error": "In 25 pure metals the vacancy's energy was 0.3 eV from the measured one on average and up to 1.1 eV off; no alloy or metallic compound was checked, and of magnetic compounds only two oxides, whose O vacancies were 0.3 and 0.9 eV too high."}, "notes": ["It is in an antiferromagnetic supercell of 56 atoms that repeats every 11.0 Å.", "In the compound the chemical potential of Ti is at most its element's, and wherever it is lower, the vacancy costs less by as much.", "The remaining notes are on the crystal's structure and ground state.", "r²SCAN can give a metal moments that are too large, or that the real one lacks, and can choose the wrong order."], "structure": {"cell": {"a": 6.68, "c": 5.547}, "sites": [["Y", "2a", 0, 0, 0], ["Ti", "4d", 0, 0.5, 0.25], ["Ga", "8h", 0.3057, 0.3057, 0]], "relaxed_in": "r²SCAN", "starting_structure": "a measured one from the Crystallography Open Database"}, "values": {"formation_energy_with_its_atom_put_in_its_element_eV": 2.11, "the_same_with_no_atom_moved_eV": 2.23, "element_as": "ω-Ti (space group P6/mmm, lower in r²SCAN than its usual form)", "change_of_net_moment_muB": 0.9}, "ground_state": {"method": "r²SCAN", "program": "dft", "energy_above_hull_meV_per_atom": 24, "magnetic_order": "antiferromagnetic"}, "notes_on_the_results": {"notes": ["Relaxing moves the nearest atoms: 2 Ti by 0.03 Å inwards; 8 Ga by 0.07 Å inwards.", "A learned potential (PET-OMat) gave DFT its first guess, and found no other low minimum by pushing the atoms around this vacancy."]}, "run_times": {"this_property": ["The learned potential PET-OMat, relaxations of a supercell with a vacancy (55 atoms, 1 defect position): 25 s on 16 vCPUs (AMD EPYC).", "r²SCAN relaxation in a fixed cell, 2 runs (3×3×3 k-mesh, spin-polarised): 1.9 min (55 atoms, 6 steps) and 1.9 min (56 atoms, 4 steps) on 16 vCPUs (Intel Xeon).", "r²SCAN single point, 4 runs (spin-polarised): from 36 s (14 atoms, 576 k-points) to 7.2 min (56 atoms, 144 k-points) on 16 vCPUs (Intel Xeon), summing to 12 min.", "r²SCAN single point (14 atoms, 108 k-points, spin-polarised): 44 s on 4 vCPUs (Intel Xeon).", "Together these used 4.4 vCPU-hours.", "Its runs, timed or not, include those on the perfect crystal, but not any shared ones behind its element's energy."]}}